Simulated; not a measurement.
{"series": "Selective deposition: each inhibitor on bare WC(0001), ending in W", "what_changes": "the inhibitor", "about": "These values are gathered from the members' own records, and the series may have further members that aren't given here. A pair of members is compared in the methods that have both. The methods disagree on it if two put it in opposite orders, each by more than any stated margin, and it's otherwise too close to tell if one is within that margin. Signs are counted likewise. A percentage is null where the mean size is within the margin. Agreement between methods doesn't show that they're right.", "quantities": [{"quantity": "the whole molecule's adsorption energy, in eV", "methods_and_checks": ["Plane-wave PAW DFT on slabs in the DFT code. Learned potentials proposed the structures, r²SCAN+rVV10 converged them, and any other method is a single point on those. Energies have no zero-point terms. The fastest of the searched reactions is taken for each member, by transition-state theory at 250 °C and 10 Pa, so its sort can change along the series. No rate can exceed the gas's collisions with a site. A star marks what is bound to the surface, and an amorphous face is one small patch, whose sites may not be typical. A product can fall back until its by-product leaves, or until a further step uses it up, which is assumed to take a second. An H atom that splits off an arriving molecule on a metal is assumed not to return. This method's transition states missed our check against measurements: r²SCAN+rVV10 put 18 of 19, mostly of small molecules on silicon and metals, lower against the gas than experiments do, and was off by 0.38 eV on average (76% of their mean size, or 3.7 decades in a rate at 250 °C), and rev-vdW-DF2 by 0.30 eV (59%). A second check judged r²SCAN+rVV10's mean errors by pass marks that we fixed beforehand. Its measurements are mostly of small molecules, and its desorptions mostly of weakly bound ones, near 200 K. The 55 free-energy barriers to desorption from metals were 22% off, mostly too high, which passes, but is no better than guessing one value for all (rev-vdW-DF2 was 30% off, mostly too low, and misses). Without Au and Ag r²SCAN+rVV10's error is 32%, which would miss. The 31 on bare oxides and graphite were 18% off, which passes (rev-vdW-DF2 was 29% off, and misses). The 20 prefactors of desorption were 1.5 decades off, mostly too high, which only just passes, but is no better than guessing one value for all. The 16 free-energy barriers to a first reaction on metals were 26% off, mostly too low, which misses (rev-vdW-DF2 was 26% off, mostly too low, and misses). The 14 free-energy barriers to a layer's decomposition on metals were 51% off, mostly too high, which misses, and is no better than guessing one value for all (rev-vdW-DF2 was 50% off, and misses). The worst was four times too high, in a perfect layer that left its fragments no free site, and 3 more layers gave no value. The 10 chances that a precursor reacts at a collision were 4.2 decades off, too high in 8, which misses, and is no better than guessing one value for all (rev-vdW-DF2 was 4.0 decades off, too high in 8, and misses). About half of those references are our estimates from the dose that saturates a face, whereas the calculation is for its best site. The 12 chances that H₂ or CH₄ reacts at a collision with a metal were 1.6 decades off, too high in 12, which passes (rev-vdW-DF2 was 1.0 decades off, too high in 10, and passes). The 43 full layers' densities were 27% off, which misses. On metals the outcome was right for 42 of 43 molecules that react on heating, and 18 of 27 that leave whole, which misses. Another 5 of its slowest cases hadn't ended. No rate was checked for a precursor of Mo, Ru or Hf, on a native oxide, or for any precursor on a layer. These are calculated steps on ideal slabs, and no forecast of whether or where a film grows, even where the methods agree. A rule that we built on such steps called 22 of 50 published cases of selective deposition rightly (44%), where always saying “no selectivity” gets 25."], "members": [{"member": "SiMe₃(NMe₂) [(dimethylamino)trimethylsilane]", "note": "The search for poses also met a reacted state (SiMe₃(NMe₂) → SiC₄H₁₂N* + CH₂* + H*) at about -3.8 eV in r²SCAN+rVV10, below the bound molecule and every product on the surface that is given. No path to it is given, so the molecule may be held more firmly than these values and rates suggest.", "r²SCAN+rVV10": -1.31, "rev-vdW-DF2": -1.14, "optB88-vdW": -1.19}, {"member": "aniline", "r²SCAN+rVV10": -3.31, "rev-vdW-DF2": -3.13, "optB88-vdW": -2.92}], "agreement": {"margin": 0.03, "all methods": {"on_each_member's_sign": {"agree": 2, "disagree": 0}, "on_each_pair's_order": {"agree": 1, "disagree": 0}}, "rev-vdW-DF2 against r²SCAN+rVV10": {"on_each_member's_sign": {"agree": 2, "disagree": 0}, "on_each_pair's_order": {"agree": 1, "disagree": 0}, "mean_difference": 0.175, "mean_absolute_difference_as_percent_of_the_mean_size": 7.6, "mean_absolute_difference_in_changes_between_members_as_percent_of_their_mean_size": 0.5}, "optB88-vdW against r²SCAN+rVV10": {"on_each_member's_sign": {"agree": 2, "disagree": 0}, "on_each_pair's_order": {"agree": 1, "disagree": 0}, "mean_difference": 0.255, "mean_absolute_difference_as_percent_of_the_mean_size": 11.0, "mean_absolute_difference_in_changes_between_members_as_percent_of_their_mean_size": 13.5}}}, {"quantity": "the energy of the fastest reaction's top, from the reactants, in eV", "methods_and_checks": ["Plane-wave PAW DFT on slabs in the DFT code. Learned potentials proposed the structures, r²SCAN+rVV10 converged them, and any other method is a single point on those. Energies have no zero-point terms. The fastest of the searched reactions is taken for each member, by transition-state theory at 250 °C and 10 Pa, so its sort can change along the series. No rate can exceed the gas's collisions with a site. A star marks what is bound to the surface, and an amorphous face is one small patch, whose sites may not be typical. A product can fall back until its by-product leaves, or until a further step uses it up, which is assumed to take a second. An H atom that splits off an arriving molecule on a metal is assumed not to return. This method's transition states missed our check against measurements: r²SCAN+rVV10 put 18 of 19, mostly of small molecules on silicon and metals, lower against the gas than experiments do, and was off by 0.38 eV on average (76% of their mean size, or 3.7 decades in a rate at 250 °C), and rev-vdW-DF2 by 0.30 eV (59%). A second check judged r²SCAN+rVV10's mean errors by pass marks that we fixed beforehand. Its measurements are mostly of small molecules, and its desorptions mostly of weakly bound ones, near 200 K. The 55 free-energy barriers to desorption from metals were 22% off, mostly too high, which passes, but is no better than guessing one value for all (rev-vdW-DF2 was 30% off, mostly too low, and misses). Without Au and Ag r²SCAN+rVV10's error is 32%, which would miss. The 31 on bare oxides and graphite were 18% off, which passes (rev-vdW-DF2 was 29% off, and misses). The 20 prefactors of desorption were 1.5 decades off, mostly too high, which only just passes, but is no better than guessing one value for all. The 16 free-energy barriers to a first reaction on metals were 26% off, mostly too low, which misses (rev-vdW-DF2 was 26% off, mostly too low, and misses). The 14 free-energy barriers to a layer's decomposition on metals were 51% off, mostly too high, which misses, and is no better than guessing one value for all (rev-vdW-DF2 was 50% off, and misses). The worst was four times too high, in a perfect layer that left its fragments no free site, and 3 more layers gave no value. The 10 chances that a precursor reacts at a collision were 4.2 decades off, too high in 8, which misses, and is no better than guessing one value for all (rev-vdW-DF2 was 4.0 decades off, too high in 8, and misses). About half of those references are our estimates from the dose that saturates a face, whereas the calculation is for its best site. The 12 chances that H₂ or CH₄ reacts at a collision with a metal were 1.6 decades off, too high in 12, which passes (rev-vdW-DF2 was 1.0 decades off, too high in 10, and passes). The 43 full layers' densities were 27% off, which misses. On metals the outcome was right for 42 of 43 molecules that react on heating, and 18 of 27 that leave whole, which misses. Another 5 of its slowest cases hadn't ended. No rate was checked for a precursor of Mo, Ru or Hf, on a native oxide, or for any precursor on a layer. These are calculated steps on ideal slabs, and no forecast of whether or where a film grows, even where the methods agree. A rule that we built on such steps called 22 of 50 published cases of selective deposition rightly (44%), where always saying “no selectivity” gets 25."], "members": [{"member": "SiMe₃(NMe₂) [(dimethylamino)trimethylsilane]", "note": "SiMe₃(NMe₂) → C₅H₁₄NSi* + H*, by C–H scission. The search for poses also met a reacted state (SiMe₃(NMe₂) → SiC₄H₁₂N* + CH₂* + H*) at about -3.8 eV in r²SCAN+rVV10, below the bound molecule and every product on the surface that is given. No path to it is given, so the molecule may be held more firmly than these values and rates suggest.", "r²SCAN+rVV10": -0.98, "rev-vdW-DF2": -0.84, "optB88-vdW": -0.79}, {"member": "aniline", "note": "aniline → NHPh* + H*, by N–H scission.", "r²SCAN+rVV10": -2.33, "rev-vdW-DF2": -2.21, "optB88-vdW": -1.98}], "agreement": {"margin": 0.03, "all methods": {"on_each_member's_sign": {"agree": 2, "disagree": 0}, "on_each_pair's_order": {"agree": 1, "disagree": 0}}, "rev-vdW-DF2 against r²SCAN+rVV10": {"on_each_member's_sign": {"agree": 2, "disagree": 0}, "on_each_pair's_order": {"agree": 1, "disagree": 0}, "mean_difference": 0.13, "mean_absolute_difference_as_percent_of_the_mean_size": 7.9, "mean_absolute_difference_in_changes_between_members_as_percent_of_their_mean_size": 1.5}, "optB88-vdW against r²SCAN+rVV10": {"on_each_member's_sign": {"agree": 2, "disagree": 0}, "on_each_pair's_order": {"agree": 1, "disagree": 0}, "mean_difference": 0.27, "mean_absolute_difference_as_percent_of_the_mean_size": 16.3, "mean_absolute_difference_in_changes_between_members_as_percent_of_their_mean_size": 11.9}}}, {"quantity": "the fastest reaction's barrier from the bound molecule, in eV", "methods_and_checks": ["Plane-wave PAW DFT on slabs in the DFT code. Learned potentials proposed the structures, r²SCAN+rVV10 converged them, and any other method is a single point on those. Energies have no zero-point terms. The fastest of the searched reactions is taken for each member, by transition-state theory at 250 °C and 10 Pa, so its sort can change along the series. No rate can exceed the gas's collisions with a site. A star marks what is bound to the surface, and an amorphous face is one small patch, whose sites may not be typical. A product can fall back until its by-product leaves, or until a further step uses it up, which is assumed to take a second. An H atom that splits off an arriving molecule on a metal is assumed not to return. This method's transition states missed our check against measurements: r²SCAN+rVV10 put 18 of 19, mostly of small molecules on silicon and metals, lower against the gas than experiments do, and was off by 0.38 eV on average (76% of their mean size, or 3.7 decades in a rate at 250 °C), and rev-vdW-DF2 by 0.30 eV (59%). A second check judged r²SCAN+rVV10's mean errors by pass marks that we fixed beforehand. Its measurements are mostly of small molecules, and its desorptions mostly of weakly bound ones, near 200 K. The 55 free-energy barriers to desorption from metals were 22% off, mostly too high, which passes, but is no better than guessing one value for all (rev-vdW-DF2 was 30% off, mostly too low, and misses). Without Au and Ag r²SCAN+rVV10's error is 32%, which would miss. The 31 on bare oxides and graphite were 18% off, which passes (rev-vdW-DF2 was 29% off, and misses). The 20 prefactors of desorption were 1.5 decades off, mostly too high, which only just passes, but is no better than guessing one value for all. The 16 free-energy barriers to a first reaction on metals were 26% off, mostly too low, which misses (rev-vdW-DF2 was 26% off, mostly too low, and misses). The 14 free-energy barriers to a layer's decomposition on metals were 51% off, mostly too high, which misses, and is no better than guessing one value for all (rev-vdW-DF2 was 50% off, and misses). The worst was four times too high, in a perfect layer that left its fragments no free site, and 3 more layers gave no value. The 10 chances that a precursor reacts at a collision were 4.2 decades off, too high in 8, which misses, and is no better than guessing one value for all (rev-vdW-DF2 was 4.0 decades off, too high in 8, and misses). About half of those references are our estimates from the dose that saturates a face, whereas the calculation is for its best site. The 12 chances that H₂ or CH₄ reacts at a collision with a metal were 1.6 decades off, too high in 12, which passes (rev-vdW-DF2 was 1.0 decades off, too high in 10, and passes). The 43 full layers' densities were 27% off, which misses. On metals the outcome was right for 42 of 43 molecules that react on heating, and 18 of 27 that leave whole, which misses. Another 5 of its slowest cases hadn't ended. No rate was checked for a precursor of Mo, Ru or Hf, on a native oxide, or for any precursor on a layer. These are calculated steps on ideal slabs, and no forecast of whether or where a film grows, even where the methods agree. A rule that we built on such steps called 22 of 50 published cases of selective deposition rightly (44%), where always saying “no selectivity” gets 25."], "members": [{"member": "SiMe₃(NMe₂) [(dimethylamino)trimethylsilane]", "note": "SiMe₃(NMe₂) → C₅H₁₄NSi* + H*, by C–H scission. The search for poses also met a reacted state (SiMe₃(NMe₂) → SiC₄H₁₂N* + CH₂* + H*) at about -3.8 eV in r²SCAN+rVV10, below the bound molecule and every product on the surface that is given. No path to it is given, so the molecule may be held more firmly than these values and rates suggest.", "r²SCAN+rVV10": 0.32, "rev-vdW-DF2": 0.3, "optB88-vdW": 0.4}, {"member": "aniline", "note": "aniline → NHPh* + H*, by N–H scission.", "r²SCAN+rVV10": 0.98, "rev-vdW-DF2": 0.92, "optB88-vdW": 0.94}], "agreement": {"margin": 0.03, "all methods": {"on_each_member's_sign": {"agree": 2, "disagree": 0}, "on_each_pair's_order": {"agree": 1, "disagree": 0}}, "rev-vdW-DF2 against r²SCAN+rVV10": {"on_each_member's_sign": {"agree": 2, "disagree": 0}, "on_each_pair's_order": {"agree": 1, "disagree": 0}, "mean_difference": -0.04, "mean_absolute_difference_as_percent_of_the_mean_size": 6.2, "mean_absolute_difference_in_changes_between_members_as_percent_of_their_mean_size": 6.1}, "optB88-vdW against r²SCAN+rVV10": {"on_each_member's_sign": {"agree": 2, "disagree": 0}, "on_each_pair's_order": {"agree": 1, "disagree": 0}, "mean_difference": 0.02, "mean_absolute_difference_as_percent_of_the_mean_size": 9.2, "mean_absolute_difference_in_changes_between_members_as_percent_of_their_mean_size": 18.2}}}, {"quantity": "the fastest reaction's effective free-energy barrier G at 250 °C and 10 Pa, in eV, such that its rate for a site is (kT/h) exp(−G/kT)", "methods_and_checks": ["Plane-wave PAW DFT on slabs in the DFT code. Learned potentials proposed the structures, r²SCAN+rVV10 converged them, and any other method is a single point on those. Energies have no zero-point terms. The fastest of the searched reactions is taken for each member, by transition-state theory at 250 °C and 10 Pa, so its sort can change along the series. No rate can exceed the gas's collisions with a site. A star marks what is bound to the surface, and an amorphous face is one small patch, whose sites may not be typical. A product can fall back until its by-product leaves, or until a further step uses it up, which is assumed to take a second. An H atom that splits off an arriving molecule on a metal is assumed not to return. This method's transition states missed our check against measurements: r²SCAN+rVV10 put 18 of 19, mostly of small molecules on silicon and metals, lower against the gas than experiments do, and was off by 0.38 eV on average (76% of their mean size, or 3.7 decades in a rate at 250 °C), and rev-vdW-DF2 by 0.30 eV (59%). A second check judged r²SCAN+rVV10's mean errors by pass marks that we fixed beforehand. Its measurements are mostly of small molecules, and its desorptions mostly of weakly bound ones, near 200 K. The 55 free-energy barriers to desorption from metals were 22% off, mostly too high, which passes, but is no better than guessing one value for all (rev-vdW-DF2 was 30% off, mostly too low, and misses). Without Au and Ag r²SCAN+rVV10's error is 32%, which would miss. The 31 on bare oxides and graphite were 18% off, which passes (rev-vdW-DF2 was 29% off, and misses). The 20 prefactors of desorption were 1.5 decades off, mostly too high, which only just passes, but is no better than guessing one value for all. The 16 free-energy barriers to a first reaction on metals were 26% off, mostly too low, which misses (rev-vdW-DF2 was 26% off, mostly too low, and misses). The 14 free-energy barriers to a layer's decomposition on metals were 51% off, mostly too high, which misses, and is no better than guessing one value for all (rev-vdW-DF2 was 50% off, and misses). The worst was four times too high, in a perfect layer that left its fragments no free site, and 3 more layers gave no value. The 10 chances that a precursor reacts at a collision were 4.2 decades off, too high in 8, which misses, and is no better than guessing one value for all (rev-vdW-DF2 was 4.0 decades off, too high in 8, and misses). About half of those references are our estimates from the dose that saturates a face, whereas the calculation is for its best site. The 12 chances that H₂ or CH₄ reacts at a collision with a metal were 1.6 decades off, too high in 12, which passes (rev-vdW-DF2 was 1.0 decades off, too high in 10, and passes). The 43 full layers' densities were 27% off, which misses. On metals the outcome was right for 42 of 43 molecules that react on heating, and 18 of 27 that leave whole, which misses. Another 5 of its slowest cases hadn't ended. No rate was checked for a precursor of Mo, Ru or Hf, on a native oxide, or for any precursor on a layer. These are calculated steps on ideal slabs, and no forecast of whether or where a film grows, even where the methods agree. A rule that we built on such steps called 22 of 50 published cases of selective deposition rightly (44%), where always saying “no selectivity” gets 25."], "members": [{"member": "SiMe₃(NMe₂) [(dimethylamino)trimethylsilane]", "note": "SiMe₃(NMe₂) → C₅H₁₄NSi* + H*, by C–H scission. In r²SCAN+rVV10 that rate is 10^4.3 s⁻¹. The search for poses also met a reacted state (SiMe₃(NMe₂) → SiC₄H₁₂N* + CH₂* + H*) at about -3.8 eV in r²SCAN+rVV10, below the bound molecule and every product on the surface that is given. No path to it is given, so the molecule may be held more firmly than these values and rates suggest.", "r²SCAN+rVV10": 0.9, "rev-vdW-DF2": 0.91, "optB88-vdW": 0.91}, {"member": "aniline", "note": "aniline → NHPh* + H*, by N–H scission. In r²SCAN+rVV10 that rate is 10^4.4 s⁻¹. By r²SCAN+rVV10 at 250 °C its H could return within a second, so its rate holds only if that H is carried off. Even unreacted, the molecule stays bound for over a second.", "r²SCAN+rVV10": 0.9, "rev-vdW-DF2": 0.9, "optB88-vdW": 0.9}], "agreement": {"margin": 0.05, "all methods": {"on_each_member's_sign": {"agree": 2, "disagree": 0}, "on_each_pair's_order": {"agree": 0, "disagree": 0, "too_close_to_tell": 1}}, "rev-vdW-DF2 against r²SCAN+rVV10": {"on_each_member's_sign": {"agree": 2, "disagree": 0}, "on_each_pair's_order": {"agree": 0, "disagree": 0, "too_close_to_tell": 1}, "mean_difference": 0.005, "mean_absolute_difference_as_percent_of_the_mean_size": 0.6, "mean_absolute_difference_in_changes_between_members_as_percent_of_their_mean_size": null}, "optB88-vdW against r²SCAN+rVV10": {"on_each_member's_sign": {"agree": 2, "disagree": 0}, "on_each_pair's_order": {"agree": 0, "disagree": 0, "too_close_to_tell": 1}, "mean_difference": 0.005, "mean_absolute_difference_as_percent_of_the_mean_size": 0.6, "mean_absolute_difference_in_changes_between_members_as_percent_of_their_mean_size": null}}}]}